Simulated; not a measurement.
{"step": "MoBr4* → MoBr3* + Br*", "covered_by": "Al*, 16 in the cell, or 14.3 a nm²", "face": "Mo(110)", "about": "Part of a network of reactions for the thermal atomic layer deposition of Mo on itself. The slab was cut from the crystal at rev-vdW-DF2's lattice (a = 3.149 Å), and is 6.7 Å thick, with its lowest 50% of atoms held. In rev-vdW-DF2's tests of this slab with Cl, CO and an adatom, a finer k-mesh than the energies' moved an energy of adsorption by up to 0.03 eV (1.5%), a wider cell (where the site was the same) by 0.02 eV (0.8%), and more held layers by 0.02 eV (0.9%), where the percentages are of those energies' mean size. ", "method": "Plane-wave PAW DFT in our DFT code. rev-vdW-DF2 made the structures and vibrations, from starts that learned potentials proposed, and r²SCAN+rVV10, optB88-vdW and RPBE are single points on those structures. optB88-vdW is close kin to rev-vdW-DF2, so their agreement shows little. RPBE has no dispersion, so it binds large fragments too weakly, to the slab and to each other. A star marks what is adsorbed. Energies are electronic, with no zero-point energy unless they say so. PET-MAD ran with D3 dispersion. The slab is Mo64, with its lowest 32 atoms held, in a cell of 1.12 nm² by 27.5 Å, with a dipole correction. Its k-mesh is 2×2 shifted for structures and 3×3 for energies, which are extrapolated from a Gaussian smearing of 0.2 eV. Each energy had a search for lower electronic states. rev-vdW-DF2's also tested for a magnet, and the other methods have spin only where it found one. In a bond or a structure the slab's atoms are marked (s) and the layer's (l), and z is from the slab's highest atom under the layer alone. Atoms count as bonded within 1.22 times the sum of their covalent radii plus 0.1 Å, and hollows of different stacking aren't told apart. Wavenumbers are with the slab held still, so by the reduced mass the stretch of a bond to one of its atoms is too low, by up to about half where that atom is much the lighter. The layer is held still too, so the stretch of a heavy atom's bond to one of its light atoms can be several times too low. The layer serves as the surface. Its atoms stay near their places in the lowest arrangement found in which all touch the slab, and none of the slab's moves by over about 1.8 Å. Each energy is taken against that layer alone. Whatever the equation names is added to the whole layer. Whether such a layer would form, or last at a process's temperature, isn't tested here. Each reactant and product is at its lowest found, in a cell of its own with the whole layer.", "the_layer_alone_in_rev-vdW-DF2": {"copies_by_their_bonds": {"Al to 3 Mo": 16}, "contacts_of_bonding_length_between_copies": {"Al–Al": 48}}, "search": "The learned potential PET-MAD began 18 scans and 40 guesses with the bonds half made, and refined the lowest. DFT tried 3 of its lowest paths, and a lower one may exist. Moves between sites are taken to be faster than the step.", "known_errors": ["Against 15 barriers of small molecules on Ru, Rh, Ir and NiAl, derived from measurements (three are those of functionals that match molecular beams, one of them RPBE), the mean absolute error was 0.41 eV (46% of the mean size) in rev-vdW-DF2, 0.50 (55%) in r²SCAN+rVV10, 0.35 (39%) in optB88-vdW and 0.16 (18%) in RPBE. On average rev-vdW-DF2 put the 7 from the gas 0.56 eV (77%) too low, the 5 splittings on the surface 0.29 eV (31%) too low and the 3 recombinations 0.28 eV (22%) too high. In rev-vdW-DF2, 29 differences between them of over 0.2 eV (0.87 on average) were 58% off, and 86% had the right sign. So rev-vdW-DF2 missed our pass mark (0.2 eV and 25%, with differences under 50% off and 85% right in sign). RPBE met it. Trends between faces are barely tested. No measured case had a halogen, a precursor or a large ligand, or was on Mo or a silicide.", "In all 26 whole reactions that were checked against tabulated enthalpies (of metal halides, carbonyls and RuO₄), all four methods put the way from the gaseous precursor to the film too far uphill, by a mean 1.6 to 1.9 eV a molecule (47% to 57% of the mean size). Their spread doesn't show this error, and how it's shared among the steps is unknown.", "That check is of clean faces. Among spectators only two values were checked, water's binding among O on Ru and CO's barrier to burning among O on Rh (with 0.44 of a layer, against the measured 0.5), and the mean absolute error was 0.18 eV (20% of the mean size) in rev-vdW-DF2, 0.33 (37%) in r²SCAN+rVV10, 0.18 (21%) in optB88-vdW and 0.27 (30%) in RPBE. These are too few for a pass.", "A lower arrangement may exist. A fragment that is no step's reactant has seldom had such a start.", "Of 161 random states and tops on covered faces, a search twice as long from another seed found one lower by over 0.1 eV for 29 (18%), by 1.12 eV at most, and only a higher one for 25. It found one for 1 of the 2 that had none.", "In 14 random cases with no spin in the narrower cells, VASP's r²SCAN+rVV10 gave the saddles' heights over their two ends within 0.008 eV of this program's on average (1.0% of their mean size), and 0.04 eV at worst."], "outcome": "The top is a saddle that was converged on DFT's forces, with a negative curvature along its mode. DFT relaxations from its two sides gave the structures before and after it. Those could stop at 0.05 eV/Å, so either may be a shelf and no true minimum.", "top_above_the_reactants_eV": {"covered": {"rev-vdW-DF2": 0.19, "r²SCAN+rVV10": 0.27, "optB88-vdW": 0.14, "RPBE": 0.13, "range": "0.14 eV, 77% of their mean size (0.13 eV without RPBE)"}}, "top_above_the_free_molecule_eV": {"covered": {"rev-vdW-DF2": -3.59, "r²SCAN+rVV10": -3.64, "optB88-vdW": -3.53, "RPBE": -1.92, "range": "1.72 eV, 54% of their mean size (0.11 eV without RPBE)", "signs": "agree"}}, "rates": {"about": "By transition-state theory, at kT/h over the highest in free energy of the top and the two sides, with no tunnelling, diffusion or count of equivalent paths. Where two fragments meet, a constant is per site, and is to be multiplied by both coverages. The adsorbate's atoms vibrate harmonically on a rigid slab, with imaginary modes and those under 50 cm⁻¹ raised to that, which understates the entropy of what is loosely bound. They leave out the layer's own vibrations and the entropy of its arrangements. The products apart have no energy here, so no rise to them is counted.", "°C": [200, 300, 400], "forward": {"rev-vdW-DF2_zero_point_change_to_the_top_eV": -0.01, "rev-vdW-DF2_prefactor_over_the_top_at_300_°C_per_s": "3.4e+12", "log10_rate_constant_per_s": {"rev-vdW-DF2": [10.6, 11.0, 11.2], "r²SCAN+rVV10": [9.8, 10.3, 10.6], "optB88-vdW": [11.1, 11.3, 11.5], "RPBE": [11.3, 11.5, 11.7], "range": [1.5, 1.2, 1.1], "range_without_RPBE": [1.3, 1.0, 0.9]}}, "from_the_gas": {"about": "Of an ideal gas that is trapped at every collision, and then either leaves or takes this step, on 15 sites a nm².", "collisions_per_site_and_s_at_10_Pa": [4000.0, 3600.0, 3300.0], "log10_chance_per_collision": {"rev-vdW-DF2": [0.0, 0.0, 0.0], "r²SCAN+rVV10": [0.0, 0.0, 0.0], "optB88-vdW": [0.0, 0.0, 0.0], "RPBE": [0.0, 0.0, 0.0], "range": [0.0, 0.0, 0.0], "range_without_RPBE": [0.0, 0.0, 0.0]}}}, "in_rev-vdW-DF2": {"apart": {"MoBr4*": "Mo to 4 Al; Br to 2 Al; Br to 1 Al (×3)"}, "along_the_path": {"before": {"eV_against_the_top_on_the_structures_mesh": -0.19, "parting_Mo1–Br2_Å": 2.7, "bonded": "Mo to 4 Al; Br to 2 Al; Br to 1 Al (×2)"}, "top": {"eV_against_the_top_on_the_structures_mesh": 0.0, "parting_Mo1–Br2_Å": 3.65, "bonded": "Mo to 4 Al; Br to 1 Al (×3)"}, "after": {"eV_against_the_top_on_the_structures_mesh": -0.05, "parting_Mo1–Br2_Å": 4.37, "bonded": "Mo to 4 Al; Br to 1 Al (×3)"}}, "at_the_top": {"bonds_to_the_slab_Å": {"Mo1–Al(l)": [2.54, 2.68, 2.69, 2.89], "Br2–Al(l)": [2.4], "Br3–Al(l)": [2.63], "Br5–Al(l)": [2.63]}, "own_bonds_Å": {"Mo1–Br3": 2.7, "Mo1–Br4": 2.48, "Mo1–Br5": 2.72}, "bader_charge_e": -3.0, "bader_charges_e": {"Mo1": -0.51, "Br2": -0.73, "Br3": -0.61, "Br4": -0.49, "Br5": -0.64}, "work_function_eV": {"the_layer_alone": 4.59, "with_it": 4.88}, "wavenumbers_cm-1": "35i 28 35 39 55 64 77 95 108 110 127 151 160 193 248", "structure_Å": "Mo1 0.00 0.00 4.13; Br2 3.34 1.42 4.53; Br3 -2.56 -0.69 4.60; Br4 -0.24 2.20 5.25; Br5 0.23 -2.68 4.55; Al(l) -1.47 1.35 2.32; Al(l) 1.91 -1.09 2.26; Al(l) -0.72 -1.16 1.98; Al(l) 1.14 1.41 2.16; Al(l) 3.97 1.38 2.21; Al(l) -3.49 -1.22 2.20; Al(l) 0.25 -3.80 2.18"}}, "notes": ["The clean face's top is no saddle."], "doubts": ["Some of these results are doubtful; see the notes after them."], "notes_on_the_results": {"doubts": ["On PET-MAD 13 of 112 starts of MoBr4* broke up, so it may split as it lands. Its state is only the lowest that stayed whole.", "In rev-vdW-DF2 4 of 6 starts of MoBr4* on the clean face didn't stay as they were. The lowest of those became Mo* + 4 Br*, 1.16 eV below the given state, which may be short-lived.", "On PET-MAD 110 of 112 starts of MoBr4* on the clean face broke up, so it may split as it lands. Its state is only the lowest that stayed whole."]}, "run_times": ["a search for a fragment's layers with the learned potential PET-MAD (82 atoms): 610 s on 16 vCPUs (AMD EPYC).", "anneals by molecular dynamics, and relaxations with a learned potential, and not DFT (80 atoms): 119 s on one shared H100.", "relaxations with a learned potential, and not DFT (80 atoms): 1 s on one shared H100.", "rev-vdW-DF2 relaxation of a slab in our DFT code, 3 runs (80 atoms): 33 to 48 s each on 16 vCPUs (AMD EPYC).", "rev-vdW-DF2 single point on a slab in our DFT code, with a search for lower electronic states, 4 runs (80 to 85 atoms): 63 to 1,310 s each on 16 vCPUs (AMD EPYC, Intel Xeon).", "a search for a fragment's poses with the learned potential PET-MAD (85 atoms): 609 s on 16 vCPUs (AMD EPYC).", "a search for a step's saddles with the learned potential PET-MAD (85 atoms): 611 s on 16 vCPUs (AMD EPYC).", "rev-vdW-DF2 search for a saddle and its ends in our DFT code, with the learned potential PET-MAD choosing the steps (85 atoms): 2,668 s on 16 vCPUs (Intel Xeon).", "r²SCAN+rVV10 single point on a slab in our DFT code, with a search for lower electronic states, 2 runs (80 to 85 atoms): 171 to 371 s each on 16 vCPUs (AMD EPYC, Intel Xeon).", "optB88-vdW single point on a slab in our DFT code, with a search for lower electronic states, 2 runs (80 to 85 atoms): 60 to 86 s each on 16 vCPUs (AMD EPYC).", "RPBE single point on a slab in our DFT code, with a search for lower electronic states, 2 runs (80 to 85 atoms): 42 to 97 s each on 16 vCPUs (AMD EPYC, Intel Xeon).", "rev-vdW-DF2 force constants of an adsorbate by finite differences in our DFT code (85 atoms): 1,761 s on 16 vCPUs (Intel Xeon)."]}